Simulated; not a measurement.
{"what": "Modifying a surface, as before an etch: O replaced by 2 Cl, on bare bixbyite Y₂O₃(111)", "coverage": "12 exchanges in the cell, which is 6.2 per nm², or 12 for each (1×1) cell of the unreconstructed face", "series": "The coverage changes, through 1, 3, 6, 9 and 12 in the cell.", "method": "Plane-wave PAW DFT in our DFT code, with a smooth cutoff centred on 570 eV, a Γ-centred 2×2 mesh, a dipole correction, and Gaussian smearing of 0.02 eV, extrapolated to zero. Slabs and gases were relaxed in r²SCAN+rVV10. RPBE, rev-vdW-DF2 and HSE06 are single points on the r²SCAN+rVV10 structures and lattice, and of those only rev-vdW-DF2 has dispersion. The cell keeps the untreated lattice, so a modified layer can be strained. Energies have no zero-point, thermal or spin–orbit terms, and none is a barrier. Each slab's energy had a search for lower electronic states, spin-polarised ones included (a lighter one in HSE06). Each gas is the lowest of a few shapes, in each functional's own lowest spin, which needn't be the measured ground state.", "starting_surface": "Y₄₈O₇₂, over 194.0 Å². The slab was cut from the bulk crystal, with 3 trilayers, of which the lowest is held. Its back is bare and relaxed.", "search": "Basin hopping with short anneals, on the learned potentials PET-MAD-XS and PET-MAD-S (1.6), which have no spin, tried 15,260 structures, with the added atoms on the surface, in its bonds and beneath it. From the lowest, 200 more were tried on another learned potential. The lowest structures at a neighbouring coverage (after a further search) and with other added elements were also tried here, first on a learned potential. The surface's own atoms could move, but none was added or lost beyond the exchange, which fixes only the net composition. A structure didn't count if a molecule had come off, if two like added atoms had bonded, if one lay among the held atoms, or if it stood over 6 Å above the starting top. DFT calculated 20 of them and relaxed 13, with PET-MAD-S choosing the optimiser's steps. The lowest in this cell needn't be the real surface's form, nor one that it can reach.", "known_errors": "This surface's values haven't been checked against measurements. On elemental metals, r²SCAN+rVV10 overbound 14 measured adatoms by a mean 12% of their bonds (0.41 eV), and RPBE erred by 5%. Against nine measured enthalpies of reactions among main-group gases, the bare electronic energies were off by a mean 2% (0.16 eV) in r²SCAN+rVV10, 8% in RPBE, 5% in rev-vdW-DF2 and 2% in HSE06. Against four of tungsten's fluorides, which also lack spin–orbit coupling, r²SCAN+rVV10 overbound by a mean 7% (0.9 eV). Removal energies haven't been checked against measurements, and aren't etch rates. They can jump by several eV between coverages, with how well the hole heals. Of about 1,600 whose remaining atoms another calculation also reached, a fifth were over 10% lower with the rest in its lowest known form. RPBE's removal energies can be far below the others'. In one test each on Si, TiN and HfO₂, relaxing the slabs in RPBE at its own volume raised them by 1, 5 and 19% (up to 0.65 eV), which closed under a fifth of that difference. A second search, twice as hard and from another seed, ended over 0.05 eV a cell above or below the first in 3 of 78 plain overlayers, and in 33 of 76 rebuilt layers. Those 33 differed by a median 3% of the mean reaction energy (0.04 eV), and four by over 10%. On the same structures and one k-point, VASP differed from our DFT code by a mean 0.7% in both 173 reaction energies (0.01 eV) and 100 removal energies (0.03 eV). Lower structures can still have been missed. A rebuilt layer's shift of levels depends on the structure that its search ended in, which all the methods share. In 76 such layers a second search moved it by a mean 22% (0.24 eV) in r²SCAN+rVV10, and by up to 2 eV, with a change of sign. It moved 78 plain overlayers' shifts by a mean 4%, and seven of those by 0.05 to 0.5 eV.", "lowest_structure_in_r²SCAN+rVV10": "Back bonds broken in the cell, besides those of the atoms that were exchanged: 5. Added atoms that lie beneath a neighbour: 9. Atoms other than H, N, O, S and halogens that lie over 1.2 Å from the starting places that they best match: 2 Y (up to 4.0 Å; 2 lifted by over 1.5 Å, and at most 3.6). New bonds among the surface's own atoms: 8 Y–O.", "reaction_energies_eV (negative is downhill)": [{"reaction": "O(surface) + 2 HCl(g) → 2 Cl(surface) + H₂O(g)", "mean_from_the_starting_surface": {"r²SCAN+rVV10": -2.26, "RPBE": -1.46, "rev-vdW-DF2": -1.99, "HSE06": -1.97}, "methods_on_its_sign": "they agree", "mean_from_9_to_12_in_the_cell": {"r²SCAN+rVV10": -0.76, "RPBE": -0.76, "rev-vdW-DF2": -0.68, "HSE06": -0.78}}, {"reaction": "O(surface) + Cl₂(g) → 2 Cl(surface) + 1/2 O₂(g)", "mean_from_the_starting_surface": {"r²SCAN+rVV10": -1.7, "RPBE": -0.91, "rev-vdW-DF2": -1.29, "HSE06": -1.32}, "methods_on_its_sign": "they agree"}], "taking_off_an_atom": {"about": "The energy to take one atom of the surface into the gas, alone or with ligands from within 5 Å. PET-MAD-S ranked up to 12 unlike atoms that have enough within that reach, mostly with only their own and the nearest others, and DFT relaxed what the easiest of those left behind. That had no further search, so each value is an upper bound on its reaction's energy in this cell. A lone atom was taken from a modified site. Bonds and moves are net changes, since a like atom can drop into the hole. Only these products were tried.", "from_this_surface": [{"leaves_as": "YCl₃(g)", "its_unpaired_electrons_in_r²SCAN+rVV10": 0, "energy_eV": {"r²SCAN+rVV10": 2.4, "RPBE": 1.66, "rev-vdW-DF2": 2.24, "HSE06": 1.88}, "methods_on_the_sign": "they agree", "bonds_cut": {"Y–Cl": 5}, "net_bonds_gained_by_the_rest": {"Y–Cl": 2}, "its_ligands": "It had 3 of its 3 ligands already.", "atoms_tried": 12, "largest_move_of_the_rest_Å": 2.18}]}, "the_modified_layer": {"about": "All in r²SCAN+rVV10, as means over each group. For the surface's own atoms, two numbers are the values before and after the modification. Bonds are judged by distance. A back bond joins two of the starting surface's atoms, other than H and terminal groups, and counts as broken once it's 25% longer or another atom has gone into it. ICOHP (more negative for a stronger covalent bond, and not a bond energy) and the bond order ICOBI come from our DFT code's own, still provisional projection, and compare only between bonds of the same elements. Bader's charges are left out where their basins are in doubt. Löwdin's depend on the projection, and show only trends.", "added_atoms": [{"atoms": "10 Cl, bonded to 3 Y", "height_over_those_Å": 1.75, "Bader_charge_e": -0.75, "Löwdin_charge_e": -0.27, "Cl–Y": {"length_Å": 2.776, "range_Å": [2.56, 2.91], "ICOHP_eV": -2.51, "ICOBI": 0.36}}, {"atoms": "7 Cl, bonded to 3 Y, with at least one of those over 0.6 Å above it", "height_over_those_Å": 0.33, "Bader_charge_e": -0.77, "Löwdin_charge_e": -0.3, "Cl–Y": {"length_Å": 2.79, "range_Å": [2.68, 3.07], "ICOHP_eV": -2.48, "ICOBI": 0.35}}, {"atoms": "3 Cl, bonded to 2 Y", "height_over_those_Å": 1.14, "Bader_charge_e": -0.72, "Löwdin_charge_e": -0.32, "Cl–Y": {"length_Å": 2.672, "range_Å": [2.6, 2.75], "ICOHP_eV": -3.21, "ICOBI": 0.51}}, {"atoms": "2 Cl, bonded to 1 Y", "height_over_those_Å": 1.63, "Bader_charge_e": -0.69, "Löwdin_charge_e": -0.34, "Cl–Y": {"length_Å": 2.429, "ICOHP_eV": -5.44, "ICOBI": 1.02}}, {"atoms": "1 Cl, bonded to 2 Y, with at least one of those over 0.6 Å above it", "height_over_those_Å": 0.87, "Bader_charge_e": -0.74, "Löwdin_charge_e": -0.3, "Cl–Y": {"length_Å": 2.629, "ICOHP_eV": -3.42, "ICOBI": 0.5}}, {"atoms": "1 Cl, bonded to 4 Y, with at least one of those over 0.6 Å above it", "height_over_those_Å": 0.9, "Bader_charge_e": -0.79, "Löwdin_charge_e": -0.32, "Cl–Y": {"length_Å": 2.939, "range_Å": [2.72, 3.03], "ICOHP_eV": -1.87, "ICOBI": 0.26}}], "lowest_and_highest_added_atom_over_the_starting_top_Å": [-1.83, 4.37], "mean_distance_to_the_nearest_like_added_atom_Å": {"Cl": 3.45}, "the_surface's_atoms": [{"atoms": "4 Y, bonded to 1 Cl of the added atoms", "rise_Å": -0.17, "Bader_charge_e": [2.2, 2.18], "change_of_Löwdin_charge_e": -0.07, "back_bonds_an_atom": {"before": 6.0, "kept": 5.0, "lost_in_the_exchange": 1.0}, "kept_back_bonds": {"to": "O", "length_Å": [2.304, 2.242], "ICOHP_eV": [-3.38, -3.8], "ICOBI": [0.437, 0.492]}}, {"atoms": "7 Y, bonded to 3 Cl of the added atoms", "rise_Å": 0.07, "Bader_charge_e": [2.18, 2.18], "change_of_Löwdin_charge_e": -0.13, "back_bonds_an_atom": {"before": 5.0, "kept": 3.6, "broken": 0.6, "lost_in_the_exchange": 0.9, "new": {"O": 0.4}}, "kept_back_bonds": {"to": "O", "length_Å": [2.247, 2.252], "ICOHP_eV": [-3.85, -3.68], "ICOBI": [0.532, 0.494]}}, {"atoms": "7 Y, bonded to 4 Cl of the added atoms", "rise_Å": 0.13, "Bader_charge_e": [2.19, 2.18], "change_of_Löwdin_charge_e": -0.15, "back_bonds_an_atom": {"before": 5.4, "kept": 2.6, "lost_in_the_exchange": 2.9, "new": {"O": 0.1}}, "kept_back_bonds": {"to": "O", "length_Å": [2.291, 2.218], "ICOHP_eV": [-3.56, -4.03], "ICOBI": [0.474, 0.559]}}, {"atoms": "2 lifted Y, bonded to 6 Cl of the added atoms", "rise_Å": 3.49, "Bader_charge_e": [2.19, 2.17], "change_of_Löwdin_charge_e": -0.14, "back_bonds_an_atom": {"before": 5.5, "kept": 0.0, "broken": 0.5, "lost_in_the_exchange": 5.0}}], "broken_back_bonds_in_the_cell": 5}, "levels_eV": {"about": "The edges are the highest filled and lowest empty levels on the mesh, from the vacuum over the top face. The whole slab's are often states of its untreated back, so the upper half's take only levels with a third or more of their weight above about the starting slab's middle, and can jump by 1 eV or more as a level crosses that share. They are a thin slab's, which may be surface states, and aren't the bulk's ionisation energy or electron affinity.", "edges": {"r²SCAN+rVV10": {"before": {"whole_slab": [-5.7, -2.19], "upper_half": [-5.7, -2.19]}, "after": {"whole_slab": [-8.02, -4.6], "upper_half": [-8.26, -3.84]}}, "HSE06": {"before": {"whole_slab": [-6.37, -1.99], "upper_half": [-6.37, -1.99]}, "after": {"whole_slab": [-8.74, -4.47], "upper_half": [-8.85, -3.46]}}}, "rise_of_the_vacuum_level_over_the_held_atoms'_potential": {"r²SCAN+rVV10": 2.4, "RPBE": 2.39, "rev-vdW-DF2": 2.23, "HSE06": 2.46}}, "other_structures": {"others_that_r²SCAN+rVV10_relaxed_to_within_0.01_to_0.2_eV_a_cell": 4}, "structure": {"about": "Relaxed in r²SCAN+rVV10, in Cartesian Å, and without its 46 deepest atoms.", "cell": [[14.966, 0.0, 0.0], [-7.483, 12.961, 0.0], [0.0, 0.0, 28.0]], "added": ["Cl 11.88 0.44 14.40", "Cl 3.26 4.05 14.26", "Cl -0.71 3.62 13.61", "Cl 1.10 0.79 13.59", "Cl 5.59 11.89 11.14", "Cl 1.78 5.53 11.09", "Cl 1.62 11.71 11.04", "Cl 11.44 2.15 11.03", "Cl 3.71 2.03 11.02", "Cl -3.48 8.49 11.01", "Cl -5.38 11.86 10.95", "Cl 7.39 8.74 10.88", "Cl 7.56 2.06 10.87", "Cl 9.39 5.45 10.86", "Cl 5.49 5.37 10.82", "Cl 3.73 8.75 10.79", "Cl -1.84 5.36 10.77", "Cl 0.00 8.64 10.76", "Cl -1.92 11.80 10.74", "Cl -0.06 2.14 10.69", "Cl 3.09 4.05 8.49", "Cl 7.77 11.02 8.26", "Cl 13.06 0.67 8.22", "Cl 1.51 1.18 8.21"], "others": ["Y 13.61 1.18 12.85", "Y 1.75 3.23 12.55", "Y 3.49 12.80 9.66", "Y -5.35 9.60 9.65", "Y 5.66 3.16 9.18", "Y 7.49 6.49 9.13", "Y 9.37 3.23 9.12", "Y 3.76 6.60 9.10", "Y -0.09 12.94 9.04", "Y 11.27 6.39 9.03", "Y -0.04 6.44 9.00", "Y 1.85 9.65 9.00", "Y -1.81 9.72 8.97", "Y -3.76 12.88 8.97", "Y 5.53 9.72 8.97", "Y -1.77 3.35 8.88", "O 7.49 4.30 8.66", "O 5.64 7.63 8.63", "O 5.54 1.08 8.62", "O 11.23 4.23 8.59", "O 9.45 0.92 8.53", "O 1.86 7.48 8.53", "O 9.44 7.69 8.50", "O -1.92 7.60 8.50", "O 0.09 10.80 8.49", "O 3.67 10.97 8.49", "O -3.85 10.62 8.42", "O -0.09 4.44 8.30", "O 5.63 3.30 6.97", "O 7.47 6.42 6.96", "O 9.30 3.25 6.94", "O 3.91 6.60 6.82", "O 7.26 0.03 6.79", "O 11.31 6.26 6.77", "O 5.46 9.60 6.70", "O 1.96 9.54 6.69", "O -1.74 9.86 6.67", "O -3.54 12.88 6.67", "O -0.15 6.58 6.62", "O -1.94 3.40 6.59", "Y 7.48 4.32 6.20", "Y 1.88 7.29 6.19", "Y -2.07 7.69 6.19", "Y 0.24 10.91 6.19", "Y 9.39 7.29 6.17", "Y 9.10 1.18 6.17", "Y 0.05 4.36 6.08", "Y -3.73 10.74 6.05", "Y 3.69 10.83 6.05", "Y 3.98 4.49 6.00", "Y 5.59 1.31 5.96", "Y 5.82 7.45 5.96", "Y 11.02 4.19 5.93", "Y 2.16 0.86 5.71", "Y 7.15 10.65 5.67", "Y 13.14 1.44 5.65", "O -5.83 11.62 5.42", "O 5.51 12.18 5.42", "O 0.32 2.09 5.41", "O 2.06 12.12 5.36", "O -4.06 8.68 5.35", "O 2.00 5.13 5.31"]}, "run_times": ["r²SCAN+rVV10 relaxation of the starting surface in our DFT code, with other functionals' single points (120 atoms): 1,367 s on 16 vCPUs (Intel Xeon).", "r²SCAN+rVV10 relaxations of a gas in our DFT code, with other functionals' single points, 5 runs (2 to 4 atoms): 93 to 800 s each on 8 vCPUs (AMD EPYC).", "relaxations with the treatment undone, on the learned potential PET-MAD-S (1.6): 131 s on 16 vCPUs (AMD EPYC 9755).", "HSE06 single points in our DFT code, from r²SCAN+rVV10's states (120 atoms): 60 s on one H200.", "basin hopping on the learned potentials PET-MAD-XS and PET-MAD-S (1.6), 3 runs (132 atoms): 2,187 to 7,518 s each on 16 vCPUs (AMD EPYC).", "random changes to structures, with no calculation: 7 s on 4 vCPUs (AMD EPYC).", "relaxations with a learned potential, and not DFT, 2 runs (132 atoms): 2 to 27 s each on one shared H100.", "r²SCAN+rVV10 relaxations of a coverage's candidates in our DFT code, with other functionals' single points (132 atoms): 8,970 s on 16 vCPUs (Intel Xeon).", "r²SCAN+rVV10 relaxations of the surfaces that products leave behind, in our DFT code, with other functionals' single points (128 atoms): 1,768 s on 16 vCPUs (Intel Xeon).", "HSE06 single points in our DFT code, from r²SCAN+rVV10's states (132 atoms): 6,535 s on 32 vCPUs (AMD EPYC 9755)."]}